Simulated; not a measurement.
{"formula": "MnFe3Al2", "space_group": "Cmmm", "property": "electric field gradients and quadrupole couplings", "method": {"name": "r²SCAN", "program": "dft", "known_error": "In our tests on 74 crystals, none a known magnet or with a U, 83 quadrupole couplings lay typically 10% from the measured ones, but small ones can be far off, and in four salts with nearly degenerate d orbitals Fe's Mössbauer splittings were mostly 1.6 to 3 times too large."}, "notes": ["The gradients are for atoms at rest. Vzz is the tensor's principal value of largest size. A coupling is the size of eQVzz/h, for the isotope's tabulated quadrupole moment Q (Stone, IAEA, INDC(NDS)-0833, 2021). A site's number counts its element's sites in the structure's order.", "The gradients are those of the magnetic state, whose order, uneven filling of the orbitals or slight distortion can give a site a gradient or an asymmetry that the structure's symmetry forbids. Where it makes a site's atoms differ, the largest is given. An NQR line leaves out the hyperfine field of that order, which would split it.", "The remaining notes are on the crystal's structure and ground state.", "r²SCAN puts the magnetic metals Cr, Fe and Co too low in energy beside many of their compounds, so one that has been made can seem unstable, most of all where that element is among its competing phases.", "r²SCAN can give a metal moments that are too large, or that the real one lacks, and can choose the wrong order."], "caution": "Some of these results are doubtful; see the notes after them.", "values": {"sites": {"Mn": {"Vzz_1e21_V_per_m2": -4.13, "asymmetry": 0.63, "isotope": "55Mn", "quadrupole_coupling_size_MHz": 33.0, "highest_NQR_line_MHz": 9.28}, "Fe1": {"Vzz_1e21_V_per_m2": 3.25, "asymmetry": 0.88}, "Fe2": {"Vzz_1e21_V_per_m2": -5.2, "asymmetry": 0.4}, "Al": {"Vzz_1e21_V_per_m2": -0.94, "asymmetry": 0.06, "Vzz_axis": "along c", "isotope": "27Al", "quadrupole_coupling_size_MHz": 3.33, "highest_NQR_line_MHz": 0.998}}}, "structure": {"cell": {"a": 3.451, "b": 11.605, "c": 3.796}, "sites": [["Mn", "2a", 0, 0, 0], ["Fe", "2c", 0.5, 0, 0.5], ["Fe", "4j", 0, 0.1669, 0.5], ["Al", "4i", 0, 0.3385, 0]], "relaxed_in": "r²SCAN", "starting_structure": "a calculated one from the Alexandria database"}, "ground_state": {"method": "r²SCAN", "program": "dft", "energy_above_hull_meV_per_atom": 66, "magnetic_order": "ferromagnetic"}, "notes_on_the_results": {"notes": ["By Löwdin's projections, Al's p orbital along the axis of Vzz holds 0.96 electrons, and the two across it 0.84 each on average. These counts move charge from anions to cations, so they compare only between sites with like neighbours, and to about 0.03 electron. In our tests an imbalance of under 0.2 electron followed the gradient poorly.", "At Mn, Fe1 and Fe2, a coarser mesh of k-points may change the gradient by up to a quarter, or by 0.04 × 10²¹ V/m² where it is small.", "Where the asymmetry is near 1, Vzz's sign and axis say little.", "The remaining notes are on the crystal's structure and ground state.", "The crystal's relaxation moved far from the starting structure."]}, "run_times": {"this_property": ["r²SCAN single point with electric field gradients, 2 runs (6 atoms, spin-polarised): 32 s (2,496 k-points) and 51 s (5,346 k-points) on 16 vCPUs (AMD EPYC).", "r²SCAN single point (6 atoms, 1,200 k-points, spin-polarised): 45 s on 4 vCPUs (AMD EPYC).", "Together these used 25 vCPU-minutes."]}}